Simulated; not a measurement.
{"material": "amorphous Hf₄₈Si₃₅Al₁₇ oxide", "nominal_atomic_percent": {"Al": 5.83, "Hf": 16.47, "O": 65.69, "Si": 12.01}, "how_its_cells_were_made": "The learned potential PET-MAD-S 1.6 cooled 6 melts of about 100 atoms (starting temperature 4000 to 4400 K) at 88 to 98 K/ps, with its pressure corrected to DFT's, to 45% of their starting temperature, and then to 300 K in a few ps. VASP, in r²SCAN+rVV10 without spin, then relaxed each glass's atoms and volume at 0 K. Springs kept the hot anions from pairing. So fast a quench leaves more disorder than a real glass has, and the composition may really crystallise or unmix.", "cell": "Number 4 of 6. One cell's values scatter about the glass's.", "atoms_in_the_cell": {"Al": 6, "Hf": 16, "O": 65, "Si": 12}, "structure": {"method": "A learned potential's quench, last relaxed in r²SCAN+rVV10 by our DFT code.", "cubic_cell_side_angstrom": 10.688, "positions_angstrom": {"Al": [[0.05, 5.13, 3.02], [4.35, 8.73, 3.35], [8.43, 2.75, 0.33], [10.1, 6.71, 10.1], [2.83, 4.51, 1.52], [4.9, 3.17, 3.11]], "Hf": [[7.26, 6.55, 8.86], [1.86, 1.11, 7.99], [4.02, 4.01, 6.61], [6.95, 2.34, 5.41], [3.72, 0.84, 5.36], [5.5, 7.24, 6.16], [9.29, 6.44, 5.9], [9.52, 9.64, 8.44], [7.62, 9.13, 3.74], [2.17, 7.51, 1.41], [9.84, 1.84, 3.35], [9.33, 3.25, 8.02], [3.16, 8.95, 8.02], [3.89, 6.01, 9.28], [1.89, 6.93, 5.0], [6.22, 3.09, 8.92]], "O": [[4.87, 2.26, 10.26], [5.88, 8.3, 4.31], [10.45, 10.19, 6.77], [9.5, 4.74, 6.73], [4.2, 8.23, 9.79], [1.27, 1.17, 10.17], [7.65, 4.67, 8.65], [2.17, 7.27, 8.8], [6.53, 3.86, 3.62], [2.52, 5.1, 7.78], [2.96, 7.61, 3.4], [7.7, 0.75, 3.98], [4.57, 4.27, 8.6], [8.01, 5.84, 4.51], [0.34, 2.3, 7.83], [1.21, 9.75, 8.84], [5.17, 9.26, 7.34], [5.43, 10.37, 0.04], [5.98, 3.26, 6.91], [4.49, 8.41, 1.63], [5.81, 0.93, 8.46], [8.4, 7.97, 2.35], [8.49, 6.38, 0.07], [3.3, 2.17, 7.17], [4.71, 4.37, 1.7], [10.07, 3.16, 10.51], [4.69, 2.64, 4.86], [9.13, 4.66, 2.42], [9.28, 7.7, 8.78], [5.97, 0.54, 5.94], [1.05, 8.72, 4.91], [0.38, 7.24, 0.7], [2.61, 10.4, 6.68], [1.96, 3.5, 0.42], [7.5, 7.06, 6.86], [5.72, 5.76, 10.31], [0.17, 5.51, 9.08], [3.37, 7.67, 6.34], [3.44, 0.14, 9.12], [10.32, 0.15, 4.17], [6.71, 6.06, 1.95], [7.7, 9.96, 7.78], [2.04, 1.81, 4.81], [8.32, 2.11, 6.78], [3.97, 10.28, 3.94], [0.32, 1.74, 1.77], [1.62, 5.59, 2.38], [4.94, 5.53, 5.61], [8.3, 1.7, 1.77], [9.1, 8.7, 5.11], [8.67, 3.18, 4.41], [8.02, 2.19, 9.41], [6.86, 10.06, 2.15], [0.02, 6.25, 4.35], [9.97, 10.14, 10.33], [7.02, 3.76, 0.52], [3.12, 6.01, 0.46], [5.61, 1.71, 2.43], [6.72, 8.09, 0.13], [2.4, 4.56, 5.2], [0.47, 3.51, 3.7], [3.04, 3.35, 2.95], [5.38, 6.77, 8.12], [0.62, 6.8, 6.75], [1.81, 9.47, 0.81]], "Si": [[0.75, 2.47, 0.4], [6.24, 10.48, 7.36], [10.48, 9.64, 5.24], [8.02, 4.51, 3.63], [6.03, 4.94, 0.98], [6.97, 0.94, 2.47], [7.64, 7.18, 1.2], [1.26, 6.09, 8.05], [4.77, 0.77, 9.76], [2.01, 3.31, 4.23], [5.21, 8.79, 0.25], [0.92, 10.22, 10.42]]}}, "density": {"method": "The volume that VASP's r²SCAN+rVV10 gave after the learned potential's quench.", "known_error": "It was 4% from the measured density (root mean square) in 45 oxide glasses and dense films.", "g_per_cm3": 5.98}, "thermal_conductivity": {"method": "Calculated by the harmonic theory of Allen and Feldman, in r²SCAN+rVV10 without spin, by our plane-wave PAW DFT code. That relaxed the cell's atoms again at its volume, to 0.003 eV/Å, and found its force constants by perturbation theory, at 500 eV and Γ. They were interpolated to 4×4×4 wavevectors, with the long-ranged forces of the Born charges. A mode's diffusivity sums its couplings to the others by the heat flux, and we gave that sum's delta function a Gaussian's standard deviation of 1.3 meV, which is four spacings of the lower half of the modes. The modes have Bose–Einstein statistics, and the structure is frozen at every temperature. Anharmonicity, the long free paths of sound waves, any electrons' heat and a film's interfaces are left out.", "known_error": "It usually reads low, and it failed its check on films. For about 55 bulk oxide glasses at room temperature, it gave a median 0.8 of the measured value, and 0.65 to 1.1 for eight in ten. About a quarter of those were measured as diffusivities, which we multiplied by our own heat capacities. For 19 oxide and nitride films the median was 0.8 too, but that range was 0.5 to 1.6, and it predicted the changes between one laboratory's films no better than assuming none. In–Zn and In–Ga–Zn oxides read 0.45 to 0.75, and no oxide of Hf or Zr could be checked. Other temperatures are nearly unchecked, and the cold values can be much lower still, as Si₃N₄'s was at 100 K.", "at_300_k_w_per_m_k": 0.731, "along_x_y_and_z_at_300_k_w_per_m_k": [0.834, 0.69, 0.669], "by_temperature_w_per_m_k": {"100 K": 0.351, "150 K": 0.493, "200 K": 0.598, "250 K": 0.674, "300 K": 0.731, "400 K": 0.806, "500 K": 0.851, "600 K": 0.879}}, "dielectric_response": {"method": "Perturbation theory in r²SCAN+rVV10 by our DFT code, on a shifted 2×2×2 mesh, with the ions' part from the harmonic modes at Γ. One soft mode can dominate that part in a cell.", "known_error": "These weren't themselves checked against measurements. In 356 oxide cells both constants were a median 2% above those of a method in VASP, whose static constant erred by about 25% against measured oxides. That one was 1.6 to 1.8 times too high for five of nine films with much La or Zr, and only 0.4 to 0.6 of the four highest measured constants, those of Nb₂O₅, SrTa₂O₆, LaLuO₃ and a bismuth borate.", "electronic_dielectric_constant": 3.34, "static_dielectric_constant": 10.4, "mean_born_charges_e": {"Al": 2.96, "Hf": 4.7, "O": -2.06, "Si": 3.39}}, "run_times": ["r²SCAN+rVV10 relaxation, perturbation theory with a field and Allen–Feldman sums in our DFT code (99 atoms): 538 s on 16 vCPUs (AMD EPYC)."]}